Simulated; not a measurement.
{"formula": "TiIrIn", "space_group": "C2/m", "property": "orbital make-up of the electronic states", "method": {"name": "r²SCAN, with Löwdin's projections of the states", "program": "our DFT code", "known_error": "In our tests on 61 crystals, our DFT code and VASP agreed within 0.05 eV on a centre and 1 point on a share nine times in ten, but another choice of orbitals often changes a share by 10 to 60% of itself, and typically moves a centre by 0.1 eV, or by 0.3 for an early metal's d and 0.7 for a metal's p."}, "notes": ["Our DFT code projects the states on free atoms' orbitals, made orthogonal by Löwdin's method, and our own script averages over energy, so counts and shares are approximate.", "A shell's centre is the mean energy of the middle 80% of its filled states, over all its element's atoms, and its marks are the means around their 10% and 90% points. Its count includes its share of the bonds, so a formally empty shell has one too.", "Energies are from the Fermi level, and states are counted down to −12 eV, or −17 for Ti 3d, In 5s and In 5p. A shell may have gaps between its marks, so its centre is a mean and needn't be a level. Weight in a distant band can pull a mark far out, and the centre too.", "Densities of states are of both spins, and are converged to about 5%, except beside narrow peaks and in dips. Those at the Fermi level are averaged over about 0.1 eV, so beside a steep edge they take in its tail.", "The rest of the states lies in shells that aren't named, such as most elements' outer s, or in no orbital, as between the atoms. Most metals' empty p shells aren't projected on, so their neighbours' counts and shares take in part of that weight.", "These states are calculated without spin–orbit coupling, which would split In 5p and Ir 5d."], "structure": {"cell": {"a": 5.911, "b": 5.91, "c": 6.495, "beta": 95.44}, "sites": [["Ti", "4g", 0, 0.247, 0], ["Ir", "4i", 0.2646, 0, 0.2205], ["In", "4i", 0.2281, 0, 0.6414]], "relaxed_in": "r²SCAN", "starting_structure": "a calculated one from the Alexandria database"}, "values": {"filled_shells": {"Ti 3d": {"electrons_per_atom": 2.8, "centre_eV": -2.6, "lower_mark_eV": -4.5, "upper_mark_eV": -0.4}, "Ir 5d": {"electrons_per_atom": 8.0, "centre_eV": -3.21, "lower_mark_eV": -4.3, "upper_mark_eV": -2.1}, "In 5s": {"electrons_per_atom": 1.2, "centre_eV": -5.59, "lower_mark_eV": -8.1, "upper_mark_eV": -1.5}, "In 5p": {"electrons_per_atom": 2.1, "centre_eV": -3.16, "lower_mark_eV": -6.7, "upper_mark_eV": -0.4}}, "states_at_the_fermi_level_per_eV_per_atom": 0.58, "mean_states_per_eV_per_atom_in_ranges_from_the_fermi_level": {"−1.5 to 0 eV": 0.47, "−0.3 to 0 eV": 0.6, "0 to 0.3 eV": 0.52, "0 to 1.5 eV": 0.76}, "shares_at_the_fermi_level_percent": {"Ti 3d": 41, "In 5p": 26, "Ir 5d": 18, "In 5s": 6, "the rest": 10}, "states_at_the_fermi_level_per_eV_per_atom_of_its_element": {"Ti 3d": 0.72, "Ir 5d": 0.31, "In 5s": 0.1, "In 5p": 0.45}}, "ground_state": {"method": "r²SCAN", "program": "our DFT code", "energy_above_hull_meV_per_atom": 79, "magnetic_order": "none"}, "notes_on_the_results": {"notes": ["Within 1.5 eV of the Fermi level the density of states, per eV and atom and averaged over about 0.1 eV, is highest (1.55) at +1.30 eV. Within 1.5 eV of the Fermi level it is lowest (0.14) at −1.45 eV."]}, "run_times": {"this_property": ["Our DFT code, r²SCAN single point with density of states (6 atoms, 486 k-points, 2,560-point k-mesh for the density of states): 21 s on 16 vCPUs (AMD EPYC)."]}}